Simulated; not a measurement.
{"formula": "Ni3V2O8", "space_group": "Cmce", "property": "relaxed structure and ground state", "method": {"name": "rVV10", "program": "VASP 6.6.1", "in_general": "The crystal is relaxed with density functional theory in VASP, a plane-wave PAW code, using rVV10, a nonlocal van der Waals functional, with spin. DFT starts from a learned potential's guess (PET-MAD or PET-OMat) where that lies near the starting structure, and from the starting structure too where the guess goes far. A few collinear magnetic orders are tried wherever a moment survives, and the relaxation keeps the starting symmetry unless such an order lowers it. All this is at 0 K, for perfectly ordered crystals, without zero-point energy, spin–orbit coupling or a Hubbard U. VASP gives the energies, forces and stresses, and our own optimiser moves the atoms and the cell, with the stress corrected for the finite cutoff.", "caveats": ["This functional's exchange is a GGA's, which makes a magnetic insulator's gap far too narrow, or closes it. In our test rev-vdW-DF2 gave NiCl₂ 1.0 eV, where HSE06 gave 4.2."]}, "notes": ["This functional's exchange is a GGA's, which makes a magnetic insulator's gap far too narrow, or closes it. In our test rev-vdW-DF2 gave NiCl₂ 1.0 eV, where HSE06 gave 4.2."], "values": {"volume_Å3_per_atom": 10.88, "density_g_per_cm3": 4.76, "formation_energy_eV_per_atom": -1.801, "band_gap_eV": 1.05, "least_direct_gap_eV": 1.09, "magnetic_order": "antiferromagnetic", "net_spin_moment_μB_per_formula_unit": 0.0, "largest_atomic_spin_moment_μB": 1.48}, "structure": {"cell": {"a": 5.946, "b": 11.505, "c": 8.273}, "sites": [["Ni", "4a", 0, 0, 0], ["Ni", "8e", 0.25, 0.1307, 0.25], ["V", "8f", 0, 0.1249, 0.6182], ["O", "8f", 0, -0.0002, 0.2459], ["O", "8f", 0, 0.2475, 0.2325], ["O", "16g", 0.2375, 0.1188, 0.4972]], "relaxed_in": "rVV10", "starting_structure": "a measured one from the Crystallography Open Database", "before_relaxation": {"space_group": "Cmce", "cell": {"a": 5.933, "b": 11.385, "c": 8.239}, "sites": [["Ni", "4a", 0, 0, 0], ["Ni", "8e", 0.25, 0.131, 0.25], ["V", "8f", 0, 0.124, 0.62], ["O", "8f", 0, 0.001, 0.241], ["O", "8f", 0, 0.249, 0.233], ["O", "16g", 0.237, 0.121, 0.495]]}}, "measured": ["Measured at an unlisted temperature: a = 5.933 Å, b = 11.385 Å and c = 8.239 Å (Isasi, Journal of Alloys and Compounds 322, 89, 2001; COD 1526438). The relaxed volume is 1.7% larger. In the measured cell, the relaxed fractional coordinates put every atom within 0.05 Å of its measured place."], "notes_on_the_results": {"notes": ["Relaxed Ni₃V₂O₈: space group Cmce, 26 atoms in the primitive cell, 10.88 Å³ per atom, 4.76 g/cm³", "Neighbours: Ni1 has 6 O (2 at 2.03 and 4 at 2.07 Å) [NiO₆ octahedron, angles 82 to 98°]. Ni2 has 6 O (2 at 2.01, 2 at 2.05 and 2 at 2.12 Å) [NiO₆ octahedron, angles 87 to 96°]. V has 4 O (2 at 1.73, 1 at 1.75 and 1 at 1.82 Å) [VO₄ tetrahedron]. O1 has 1 V at 1.82 Å and 3 Ni (1 at 2.03 and 2 at 2.12 Å). O2 has 1 V at 1.75 Å and 2 Ni at 2.01 Å. O3 has 1 V at 1.73 Å and 2 Ni at 2.05 and 2.07 Å. The shortest Ni–Ni distance is 2.96 Å, Ni–V 3.36 Å and V–V 3.48 Å.", "Formation energy: −1.801 eV per atom, from ferromagnetic fcc Ni (space group Fm-3m), bcc V (space group Im-3m) and O₂ molecules.", "Magnetism: undecided, since the lowest states are too close to rank with confidence. One has a net moment of 2.0 μB per formula unit, and the results here are for another, which is antiferromagnetic, with no net moment. Spins are opposed in half of the Ni1–Ni2 pairs at 2.96 Å and in all of the Ni2–Ni2 pairs at 2.97 Å. The moments within atomic spheres, whose radii are about 0.4 of each atom's shortest bond and so grow with it, are Ni1 ±1.48; Ni2 ±1.47; V ±0.03; O1 ±0.03; O3 ±0.07 and 0.00 μB.", "This is the lowest state found from 18 collinear starts. On the structure relaxed from parallel spins, rougher runs with fewer k-points give the states these energies in meV per Ni, by the share of pairs that are opposed: this order (half of Ni1–Ni2 at 2.96 Å, none of Ni2–Ni2 at 4.96 Å, all of Ni1–Ni1 at 5.10 Å and all of Ni2–Ni2 at 5.13 Å), −11.3; half of Ni1–Ni2 at 2.96 Å, none of Ni2–Ni2 at 4.96 Å, none of Ni1–Ni1 at 5.10 Å and all of Ni2–Ni2 at 5.13 Å, −11.0; half of Ni1–Ni2 at 2.96 Å, none of Ni2–Ni2 at 4.96 Å, all of Ni1–Ni1 at 5.10 Å and none of Ni2–Ni2 at 5.13 Å, −10.0; all of Ni1–Ni2 at 2.96 Å, all of Ni2–Ni2 at 4.96 Å, none of Ni1–Ni1 at 5.10 Å and none of Ni2–Ni2 at 5.13 Å, −6.7; parallel, 0. With each relaxed and with the full k-points, this state lies 11.6 meV per Ni below parallel spins. The list leaves out further states, from −8.9 up.", "Band gap (rVV10): 1.05 eV, indirect, from the zone-boundary point k = (0, 1, 0) to the zone-boundary point k = (0, 0, 0.5). The least direct gap is 1.09 eV, at a point near k = (0.02, 0.34, 0.42). Here k is in the reciprocal axes of the conventional cell."]}, "run_times": {"this_calculation": ["The learned potential PET-OMat, first guess at the structure, which DFT may not use (26 atoms): 10 s on 4 vCPUs (AMD EPYC).", "VASP, rVV10 single point, 24 runs: from 1.9 min (26 atoms, 45 k-points, light settings) to 16 min (52 atoms, 24 k-points, spin-polarised, light settings) on 32 vCPUs, summing to 2.5 h.", "The learned potential PET-OMat, finite-difference Hessian to precondition DFT's relaxation, 3 runs (26 atoms): 12 to 15 s each on 4 vCPUs (AMD EPYC), summing to 40 s.", "VASP, rVV10 relaxation, 3 runs (26 atoms, spin-polarised): from 7.8 min (3×3×3 k-mesh, 3 steps) to 21 min (45 k-points, 4 steps) on 32 vCPUs, summing to 38 min.", "VASP, rVV10 single point with band energies (26 atoms, 72 k-points, bands at 195 k-points, spin-polarised): 69 min on 32 vCPUs (AMD EPYC).", "Together these used 138 vCPU-hours."]}}